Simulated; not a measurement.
{"series": "Adatoms on two layers of pseudomorphic Ru on Cu(111)", "what_changes": "the adatom", "about": "These values are gathered from the members' own records, and the series may have further members that aren't given here. A pair of members is compared in the methods that have both. The methods disagree on it if two put it in opposite orders, each by more than any stated margin, and it's otherwise too close to tell if one is within that margin. Signs are counted likewise. A percentage is null where the mean size is within the margin. Agreement between methods doesn't show that they're right.", "quantities": [{"quantity": "barrier for exchange with a surface atom, in eV", "methods_and_checks": ["Plane-wave PAW in the DFT code. Sites and paths were searched on a learned potential that was corrected to each member's first method, and were converged in every semilocal one, while any hybrid's values are single points. In an exchange the adatom takes a surface atom's place, and that atom becomes the adatom. On flat faces, mostly of metals, r²SCAN+rVV10's barriers have a median error of 26% against 87 measurements, which misses our mark of 20%. No strained, capped, alloyed or partly covered metal was among them."], "members": [{"member": "Co", "note": "Its own record lists a doubt. In PBEsol, r²SCAN+rVV10 and RPBE its slab has a lower, reconstructed top layer, from which any adsorption energy counts.", "PBEsol": 1.391, "RPBE": 1.396}, {"member": "Mo", "note": "Its own record lists a doubt. In PBEsol, r²SCAN+rVV10 and RPBE its slab has a lower, reconstructed top layer, from which any adsorption energy counts.", "PBEsol": 1.431, "r²SCAN+rVV10": 1.203, "RPBE": 1.32}], "agreement": {"margin": 0.02, "all methods": {"on_each_member's_sign": {"agree": 2, "disagree": 0}, "on_each_pair's_order": {"agree": 0, "disagree": 1}}, "RPBE against PBEsol": {"on_each_member's_sign": {"agree": 2, "disagree": 0}, "on_each_pair's_order": {"agree": 0, "disagree": 1}, "mean_difference": -0.053, "mean_absolute_difference_as_percent_of_the_mean_size": 4.1, "mean_absolute_difference_in_changes_between_members_as_percent_of_their_mean_size": 290.0}}}, {"quantity": "adsorption energy, in eV", "methods_and_checks": ["Plane-wave PAW in the DFT code. Sites and paths were searched on a learned potential that was corrected to each member's first method, and were converged in every semilocal one, while any hybrid's values are single points. An adsorption energy is from the clean slab and the free atom, and is negative where the atom binds. Against 26 measured adsorption energies of metal atoms, nearly all on metals, r²SCAN+rVV10's median error is 26% (0.53 eV; always guessing the measured median gives 15%), and it binds too strongly in 21. That misses our mark of 10%."], "members": [{"member": "Co", "note": "Its own record lists a doubt. In PBEsol, r²SCAN+rVV10 and RPBE its slab has a lower, reconstructed top layer, from which any adsorption energy counts.", "PBEsol": -4.808, "r²SCAN+rVV10": -4.178, "RPBE": -3.501}, {"member": "Cu", "note": "Its own record lists a doubt. In PBEsol, r²SCAN+rVV10 and RPBE its slab has a lower, reconstructed top layer, from which any adsorption energy counts.", "PBEsol": -3.755, "r²SCAN+rVV10": -3.786, "RPBE": -2.863}, {"member": "Mo", "note": "Its own record lists a doubt. In PBEsol, r²SCAN+rVV10 and RPBE its slab has a lower, reconstructed top layer, from which any adsorption energy counts.", "PBEsol": -5.827, "r²SCAN+rVV10": -4.754, "RPBE": -4.35}, {"member": "Ru", "note": "Its own record lists a doubt. In PBEsol, r²SCAN+rVV10 and RPBE its slab has a lower, reconstructed top layer, from which any adsorption energy counts.", "PBEsol": -6.252, "r²SCAN+rVV10": -5.309, "RPBE": -4.623}, {"member": "W", "note": "Its own record lists a doubt. In PBEsol, r²SCAN+rVV10 and RPBE its slab has a lower, reconstructed top layer, from which any adsorption energy counts.", "PBEsol": -7.317, "r²SCAN+rVV10": -6.486, "RPBE": -5.829}], "agreement": {"margin": 0.02, "all methods": {"on_each_member's_sign": {"agree": 5, "disagree": 0}, "on_each_pair's_order": {"agree": 10, "disagree": 0}}, "r²SCAN+rVV10 against PBEsol": {"on_each_member's_sign": {"agree": 5, "disagree": 0}, "on_each_pair's_order": {"agree": 10, "disagree": 0}, "mean_difference": 0.689, "mean_absolute_difference_as_percent_of_the_mean_size": 12.5, "mean_absolute_difference_in_changes_between_members_as_percent_of_their_mean_size": 29.4}, "RPBE against PBEsol": {"on_each_member's_sign": {"agree": 5, "disagree": 0}, "on_each_pair's_order": {"agree": 10, "disagree": 0}, "mean_difference": 1.36, "mean_absolute_difference_as_percent_of_the_mean_size": 24.3, "mean_absolute_difference_in_changes_between_members_as_percent_of_their_mean_size": 19.3}}}]}